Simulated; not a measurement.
{"series": "On bare α-Al₂O₃(0001), one Al atom takes one Me₂amd after another", "what_changes": "their number", "about": "These values are gathered from the members' own records, and the series may have further members that aren't given here. A pair of members is compared in the methods that have both. The methods disagree on it if two put it in opposite orders, each by more than any stated margin, and it's otherwise too close to tell if one is within that margin. Signs are counted likewise. A percentage is null where the mean size is within the margin. Agreement between methods doesn't show that they're right.", "quantities": [{"quantity": "the energy to take up the last ligand from its acid, in eV", "methods_and_checks": ["A model of a step in thermal atomic layer etching. Materials and reagents are varied systematically, so this pair needn't be a known or workable etch. Each value is the energy of its equation's right side less the left, so a large positive one is a very unfavourable step. What isn't in square brackets is a gas. Each gas is the one written molecule, though some would condense or form dimers, as those of Al and Ga do strongly. Plane-wave PAW DFT, with no zero-point terms. Learned potentials proposed the structures, r²SCAN+rVV10 converged them, and any other method is a single point on those. RPBE has no dispersion term, so can put a state that dispersion binds, as it does a large adsorbed molecule, far too high. This sort missed our check against whether acetylacetone etches oxide powders continuously, a little or not at all, which tests only an order. Over 9 cases, the energy of an atom's whole removal from one flat face in r²SCAN+rVV10 put 7 of 20 like pairs (35%) in the measured order, where the mark was 75% and chance gives 50%. So these energies alone don't tell which oxides an acid etches. No other acid was tested. Split afterwards, 4 of 6 pairs of one valence were right, but only 3 of the other 14. The likely reason is that these energies lack the entropy of the gas that is used up, and so favour a metal that takes more ligands. With two or more ligands on the atom, one search alone can miss a far lower form. "], "members": [{"member": "1", "note": "[surface] + H(Me₂amd) → [Al with 1 Me₂amd, 1 H]. Me₂amd is N,N'-dimethylacetamidinate. By a learned potential, the surface with 1 Me₂amd on its Al atom and 1 H on its O atoms is metastable by about 0.2 eV.", "r²SCAN+rVV10": -2.51, "HSE06-D3(BJ)": -2.55, "rev-vdW-DF2": -2.29, "RPBE": -1.49, "ωB97M-V": -2.44}, {"member": "2", "note": "[Al with 1 Me₂amd, 1 H] + H(Me₂amd) → [Al with 2 Me₂amd, 2 H]. With 2 Me₂amd, the Al atom has moved 2.8 Å from its site. Me₂amd is N,N'-dimethylacetamidinate. By a learned potential, the surface with 1 Me₂amd on its Al atom and 1 H on its O atoms is metastable by about 0.2 eV.", "r²SCAN+rVV10": -2.84, "HSE06-D3(BJ)": -2.96, "rev-vdW-DF2": -2.62, "RPBE": -1.21, "ωB97M-V": -2.96}, {"member": "3", "note": "[Al with 2 Me₂amd, 2 H] + H(Me₂amd) → [Al with 3 Me₂amd, 3 H]. With 2 Me₂amd, the Al atom has moved 2.8 Å from its site. With 3 Me₂amd, the Al atom has moved 5.6 Å from its site. Me₂amd is N,N'-dimethylacetamidinate. By a learned potential, the surface with 3 Me₂amd on its Al atom and 3 H on its O atoms is metastable by about 0.3 eV.", "r²SCAN+rVV10": -1.48, "HSE06-D3(BJ)": -1.39, "rev-vdW-DF2": -1.25, "RPBE": 0.35, "ωB97M-V": -1.52}], "agreement": {"margin": 0.03, "all methods but RPBE": {"on_each_member's_sign": {"agree": 3, "disagree": 0}, "on_each_pair's_order": {"agree": 3, "disagree": 0}}, "all methods": {"on_each_member's_sign": {"agree": 2, "disagree": 1}, "on_each_pair's_order": {"agree": 2, "disagree": 1}}, "HSE06-D3(BJ) against r²SCAN+rVV10": {"on_each_member's_sign": {"agree": 3, "disagree": 0}, "on_each_pair's_order": {"agree": 3, "disagree": 0}, "mean_difference": -0.0233, "mean_absolute_difference_as_percent_of_the_mean_size": 3.7, "mean_absolute_difference_in_changes_between_members_as_percent_of_their_mean_size": 15.4}, "rev-vdW-DF2 against r²SCAN+rVV10": {"on_each_member's_sign": {"agree": 3, "disagree": 0}, "on_each_pair's_order": {"agree": 3, "disagree": 0}, "mean_difference": 0.223, "mean_absolute_difference_as_percent_of_the_mean_size": 9.8, "mean_absolute_difference_in_changes_between_members_as_percent_of_their_mean_size": 0.7}, "ωB97M-V against r²SCAN+rVV10": {"on_each_member's_sign": {"agree": 3, "disagree": 0}, "on_each_pair's_order": {"agree": 3, "disagree": 0}, "mean_difference": -0.03, "mean_absolute_difference_as_percent_of_the_mean_size": 3.4, "mean_absolute_difference_in_changes_between_members_as_percent_of_their_mean_size": 14.0}, "RPBE against r²SCAN+rVV10": {"on_each_member's_sign": {"agree": 2, "disagree": 1}, "on_each_pair's_order": {"agree": 2, "disagree": 1}, "mean_difference": 1.49, "mean_absolute_difference_as_percent_of_the_mean_size": 65.6, "mean_absolute_difference_in_changes_between_members_as_percent_of_their_mean_size": 59.6}}}]}